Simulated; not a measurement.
{"formula": "Na2BiCuF8", "space_group": "P-1", "property": "refractive index and optical absorption", "method": {"name": "r²SCAN by independent particles, moved to HSE06's gap, without excitons, local fields, phonons or spin–orbit coupling", "program": "dft", "known_error": "In our tests on 54 crystals with direct gaps over 1.2 eV, it missed the refractive index measured below the gap by 3% on average, while Abbe numbers were about a quarter too high, and absorption near the edge was often only half the measured."}, "notes": ["The onsets share the error of HSE06's gap. In our tests on 80 compounds of Cu or Ag, HSE06 missed the measured gap by 0.35 eV on average, and was usually too narrow.", "Coordinates of k are in the reciprocal axes of the conventional cell.", "The remaining notes are on the crystal's structure and ground state.", "r²SCAN puts Cu's and Ag's filled d levels too high, so such a compound's gap is typically 1 to 2 eV too narrow, and can close."], "caution": "Some of these results are doubtful; see the notes after them.", "structure": {"cell": {"a": 3.701, "b": 5.029, "c": 9.156, "alpha": 85.61, "beta": 90.56, "gamma": 86.6}, "sites": [["Na", "2i", 0.5031, 0.4715, 0.2822], ["Bi", "1a", 0, 0, 0], ["Cu", "1b", 0, 0, 0.5], ["F", "2i", 0.0157, 0.3266, 0.8222], ["F", "2i", 0.0387, 0.1758, 0.3289], ["F", "2i", 0.3571, 0.767, 0.4624], ["F", "2i", 0.4901, 0.2048, 0.092]], "relaxed_in": "r²SCAN", "starting_structure": "a calculated one from the Alexandria database"}, "values": {"refractive_index_at_long_wavelengths": 1.78, "electronic_permittivity": 3.15, "refractive_index_at_589_nm": 1.57, "refractive_index_at_589_nm_by_polarisation": {"at 31° from b": 1.49, "at 37° from a": 1.56, "at 45° from c": 1.71}, "birefringence_at_long_wavelengths": 0.537, "birefringence_at_589_nm": 0.222, "abbe_number": null, "onset_of_direct_absorption_at_1_per_μm_eV": 1.51, "onset_above_band_gap_eV": 0.18, "onset_of_direct_absorption_at_10_per_μm_eV": 1.52, "direct_absorption_at_589_nm_per_μm": 6.4, "efficiency_of_an_ideal_solar_cell_0.5_μm_thick_by_direct_absorption_percent": 21.2}, "ground_state": {"method": "r²SCAN", "program": "dft", "energy_above_hull_meV_per_atom": 86, "magnetic_order": "none"}, "notes_on_the_results": {"notes": ["Every transition is moved up by 1.05 eV, which makes the least direct gap 1.51 eV, as in HSE06. The band gap in HSE06 is 1.33 eV, and without phonons nothing is absorbed between the two.", "The transition across r²SCAN's least direct gap, at the zone-boundary point k = (0.5, 0, −0.5), is weak: its Kane energy 2|p|²/m is 0.04 eV, as a mean over polarisations. No transition at that point up to 3.0 eV higher has a mean Kane energy of 1 eV. But absorption is strong just above that gap, so the transition across the least direct gap doesn't describe the edge.", "Some polarisation reaches 1 per μm at 1.51 eV, and each has done so by 2.10 eV. But they don't all reach it at once until 3.17 eV.", "Up to 9 eV, the mean ε₂, smoothed by 0.1 eV, has 5 peaks, of which the lowest in energy and the most prominent are 2.8 at 1.6 eV, 1.3 at 4.4 eV, 3.3 at 6.0 eV and 2.8 at 7.9 eV.", "Light of 589 nm lies above the direct gap, so the index there is the real part of a complex one, which we haven't tested and which can change fast with the wavelength. The mean index rises by 0.0337 from 656 to 486 nm, for an Abbe number of 17.0, which doesn't count, since the crystal absorbs at or near those wavelengths.", "Sunlight (AM1.5G) offers 35.2 mA/cm² above the band gap of 1.33 eV, of which a film 500 nm thick on a mirror, with no reflection at its front, absorbs 22.5 by direct transitions. With only the radiative loss of a perfect absorber with that gap, a film's efficiency would be 21.2%. That is as uncertain as the absorption near the edge.", "The shift exceeds the gap that it corrects, so the strength of the absorption near the edge is uncertain. If p, d or f levels of Bi form a band edge, spin–orbit coupling mixes them, which can brighten a weak or forbidden transition, though not one that parity forbids, and can shrink the spread between polarisations."]}, "run_times": {"this_property": ["HSE06 single point with band energies (12 atoms, 96 k-points, bands at 6 k-points): 29 s on 16 vCPUs (Intel Xeon).", "r²SCAN single point with independent-particle optics (12 atoms, 192 k-points, 96-point k-mesh for the optics, 91 bands, k·p interpolation between the k-points): 29 s on 16 vCPUs (Intel Xeon).", "r²SCAN single point with independent-particle optics (12 atoms, 192 k-points, 1 k-point for the optics, 15 empty bands): 10 s on 16 vCPUs (Intel Xeon).", "Together these used 18 vCPU-minutes."]}}